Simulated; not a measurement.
{"formula": "Rb2MoO4", "space_group": "Pnma", "property": "band gap", "method": {"name": "HSE06, without phonons or spin–orbit coupling, but for the values that name the coupling", "program": "dft"}, "notes": ["The remaining notes are on the crystal's structure and ground state.", "A real form can lie above another if it is made at high pressure or temperature. DFT can also misrank two forms, as r²SCAN puts rutile above anatase, and hcp Co above bcc."], "caution": "The crystal's structure or ground state is in some doubt; see the notes after the results.", "structure": {"cell": {"a": 8.115, "b": 6.341, "c": 11.11}, "sites": [["Rb", "4c", 0.0006, 0.25, 0.2078], ["Rb", "4c", 0.3364, 0.25, 0.925], ["Mo", "4c", 0.282, 0.25, 0.5806], ["O", "4c", 0.1892, 0.25, 0.4357], ["O", "4c", 0.4985, 0.25, 0.5678], ["O", "8d", 0.2154, 0.0222, 0.6586]], "relaxed_in": "r²SCAN", "starting_structure": "a calculated one from the Materials Project"}, "values": {"band_gap_eV": 6.15, "gap_type": "direct", "valence_top_at": "Γ", "conduction_bottom_at": "Γ", "least_direct_gap_eV": 6.15, "band_gap_with_spin_orbit_eV": 6.15}, "ground_state": {"method": "r²SCAN", "program": "dft", "energy_above_hull_meV_per_atom": 7, "band_gap_eV": 5.04, "magnetic_order": "none"}, "notes_on_the_results": {"notes": ["Spin–orbit coupling doesn't change the gap in r²SCAN on this structure, and so is taken not to change HSE06's.", "The remaining notes are on the crystal's structure and ground state.", "The crystal lies 7 meV per atom above another structure of this formula, a measured one (COD 2107023) in space group C2/m."], "on_the_method": {"known_error": "In our tests on 35 oxides of early transition metals to which it gave over 4 eV, HSE06's gap was always wider than the measured one, mostly an edge of absorption, by 1.0 eV on average."}}, "run_times": {"this_property": ["HSE06 single point with band energies (28 atoms, 12 k-points, bands at 6 k-points): 28 s on 16 vCPUs (AMD EPYC).", "r²SCAN+SOC single point with band energies (28 atoms, 18 k-points, with a search for the band edges over many further k-points): 26 s on 16 vCPUs (AMD EPYC).", "Together these used 14 vCPU-minutes.", "Of these, the runs added for a study of the band edges with spin–orbit coupling (methods run: r²SCAN+SOC) used 6.9 vCPU-minutes.", "A calculation may also rest on runs that weren't added for it."]}}